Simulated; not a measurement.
{"material": "ScNi on 3C-SiC(001)", "family": "contacts to silicon carbide", "design": {"semiconductor": "3C-SiC", "face": "(001)", "contact": "ScNi"}, "name": "ScNi on 3C-SiC(001)", "semiconductor": "3C-SiC", "semiconductor_face": "(001)", "contact": "ScNi", "contact_structure": "relaxed from COD 1523178", "contact_space_group": "Pm-3m", "spin": "none, so any magnetic order is left out", "terminating_element": null, "segregated_element": null, "method": "Periodic cells of alternating semiconductor and contact, each with two interfaces and its own orientation of the contact, which takes the strain. The learned potential PET-MAD chose each cell's endings and arrangement. Our DFT code then relaxed all but the semiconductor's middle in r²SCAN (PAW, 480 eV). A barrier joins r²SCAN's Fermi level to the bulk's HSE06 band edges through the electrostatic potential in that middle, with spin–orbit coupling in the valence edge. It and the interface energy are means of the cell's two interfaces. The interface energy is against the bulk semiconductor and the strained contact, whose strain energy is the learned potential's, at the chemical potentials given, which are in the middle of any range that is left free, and against the pure element for any added atoms. That with no reservoir has each cell at the potentials that favour it least, of those that the two crystals allow. A relaxation has settled once its forces are under 0.12 eV/Å and the next step promises under 0.03 eV, or once they are under 0.35 eV/Å and two steps have gained under 0.03 eV.", "check_against_measurements": {"summary": "This method failed its comparison with measurements on such contacts. Against 8 published barriers of cleanly laid or reacted contacts on bare 6H-SiC, it was 0.39 eV off (root mean square), and 0.18 eV too high on average. Seven more, on oxygen-covered 3C-SiC, were 0.71 eV too low. Over all 15, the difference between two contacts was 0.51 eV off, which is worse than the 0.41 eV of predicting none, and had the right sign in only 12 of 23 pairs that differ by 0.2 eV or more. Most compounds, and interface energies, are unchecked. The calculated gaps are 0.11 to 0.14 eV under the measured ones in Hara's thesis (Kyoto University). So these values are this method's, and aren't known to be a real contact's.", "properties": {}}, "notes": ["every interface is clean and at 0 K; the search lets the outer 3 to 4 Å of each crystal mix, which for a reactive metal can take up most or all of the contact, as that may be only 11 Å thick", "the search is short and can miss the lowest arrangement, and the barriers have no image lowering or band bending", "the k-mesh is shifted to leave out the zone's centre, so states at a band's very edge aren't sampled; a negative barrier means that the Fermi level lies in the band, and its size is rough", "VASP supplied the band edges' small steps from the k-mesh to the true extrema, and the spin–orbit shift"], "electron_barrier_eV": 0.56, "hole_barrier_eV": 1.66, "hse06_band_gap_eV": 2.22, "interface_energy_J_per_m2": 1.08, "interface_energy_with_no_reservoir_J_per_m2": 1.31, "values_are": "means over the cells", "cells_without_a_result": 0, "barrier_standard_error_eV": 0.19, "barrier_standard_error_is": "from the 0.27 eV by which such a contact's cells usually scatter", "chemical_potentials_against_the_elements_eV": {"Si": -0.36, "C": -0.36, "Sc": -0.49, "Ni": -0.49}, "cells": [{"contact_face": "(100)", "contact_strains_percent": [-2.2, -2.2], "area_angstrom2": 37.9, "formula": "C36Ni20Sc16Si36", "electron_barrier_eV": 0.66, "hole_barrier_eV": 1.56, "interface_energy_J_per_m2": 1.11, "k_mesh": [4, 4, 1], "largest_force_eV_per_angstrom": 0.029, "relaxation_settled": true, "thickest_mixed_layer_angstrom": 0.0, "contact_atoms": 36, "contact_atoms_over_3.6_angstrom_from_the_semiconductors": 20, "structure_from_the_learned_potential": {"lattice_angstrom": [[6.157, 0.0, 0.0], [0.0, 6.157, 0.0], [-0.001, 3.064, 33.291]], "species": ["Ni", "Ni", "Ni", "Ni", "Sc", "Sc", "Sc", "Sc", "Ni", "Ni", "Ni", "Ni", "C", "C", "Si", "Si", "Si", "Si", "C", "C", "C", "C", "Si", "Si", "Si", "Si", "C", "C", "C", "C", "Si", "Si", "Si", "Si", "C", "C", "C", "C", "Si", "Si", "Si", "Si", "C", "C", "C", "C", "Si", "Si", "Si", "Si", "C", "C", "C", "C", "Si", "Si", "Si", "Si", "C", "C", "C", "C", "Si", "Si", "Si", "Si", "C", "C", "C", "C", "Si", "Si", "Si", "Si", "C", "C", "C", "C", "Si", "Si", "Si", "Si", "C", "C", "Ni", "Ni", "Ni", "Ni", "Sc", "Sc", "Sc", "Sc", "Ni", "Ni", "Ni", "Ni", "Sc", "Sc", "Sc", "Sc", "Ni", "Ni", "Ni", "Ni", "Sc", "Sc", "Sc", "Sc"], "cartesian_positions_angstrom": [[4.627, 4.714, -12.898], [1.522, 4.712, -12.898], [1.522, 1.462, -12.89], [4.624, 1.46, -12.889], [3.075, 3.091, -11.4], [-0.004, 3.09, -11.403], [3.078, 0.008, -11.074], [0.0, 0.007, -11.077], [1.537, 1.914, -9.689], [4.615, 1.914, -9.689], [1.535, 4.254, -9.678], [4.613, 4.254, -9.677], [1.538, 0.005, -9.279], [4.616, 0.005, -9.279], [-0.001, 3.08, -8.242], [3.077, 3.08, -8.242], [-0.0, 0.004, -8.173], [3.078, 0.004, -8.172], [-0.0, 4.615, -7.082], [3.078, 4.615, -7.082], [-0.0, 1.549, -7.08], [3.078, 1.549, -7.08], [1.539, 4.612, -5.991], [4.618, 4.612, -5.991], [1.539, 1.55, -5.989], [4.618, 1.55, -5.989], [1.539, 0.001, -4.906], [1.539, 3.081, -4.895], [4.618, 0.001, -4.906], [4.618, 3.081, -4.896], [3.079, 3.079, -3.81], [3.079, 0.0, -3.81], [6.157, 3.079, -3.81], [6.157, 0.0, -3.81], [3.079, 4.618, -2.721], [3.079, 1.539, -2.721], [6.157, 4.618, -2.721], [6.157, 1.539, -2.721], [4.618, 1.539, -1.633], [4.618, 4.618, -1.633], [1.539, 1.539, -1.633], [1.539, 4.618, -1.633], [4.618, 3.079, -0.544], [4.618, 0.0, -0.544], [1.539, 3.079, -0.544], [1.539, 0.0, -0.544], [0.0, 0.0, 0.544], [0.0, 3.079, 0.544], [3.079, 0.0, 0.544], [3.079, 3.079, 0.544], [0.0, 1.539, 1.633], [0.0, 4.618, 1.633], [3.079, 1.539, 1.633], [3.079, 4.618, 1.633], [1.539, 4.618, 2.721], [1.539, 1.539, 2.721], [4.618, 4.618, 2.721], [4.618, 1.539, 2.721], [1.539, 0.0, 3.81], [1.539, 3.079, 3.81], [4.618, 0.0, 3.81], [4.618, 3.079, 3.81], [3.079, 3.078, 4.898], [3.079, -0.001, 4.898], [6.158, 3.078, 4.905], [6.158, -0.001, 4.906], [3.079, 1.538, 5.986], [3.079, 4.616, 5.986], [6.158, 1.539, 6.0], [6.157, 4.617, 6.0], [1.55, 4.615, 7.084], [1.55, 1.536, 7.084], [4.608, 4.614, 7.083], [4.608, 1.535, 7.083], [1.548, -0.004, 8.176], [1.548, 3.075, 8.175], [4.61, -0.004, 8.174], [4.61, 3.074, 8.174], [0.001, 3.074, 9.264], [0.001, 6.152, 9.263], [3.08, -0.002, 9.339], [3.08, 3.076, 9.339], [-0.002, 1.535, 10.37], [-0.002, 4.613, 10.37], [4.248, 4.614, 10.785], [4.248, 1.536, 10.785], [1.904, 4.617, 10.787], [1.904, 1.538, 10.787], [0.001, 3.076, 12.17], [0.002, -0.003, 12.166], [3.078, 3.078, 12.502], [3.081, -0.001, 12.498], [1.448, 1.546, 13.986], [1.449, 4.605, 13.987], [4.701, 4.6, 13.99], [4.702, 1.551, 13.99], [-0.002, -0.003, 15.55], [0.001, 3.075, 15.586], [3.077, -0.002, 15.588], [3.079, 3.076, 15.62], [1.552, 1.517, 17.196], [1.553, 4.632, 17.192], [4.597, 1.518, 17.195], [4.597, 4.631, 17.191], [-0.002, -0.005, 18.766], [-0.003, 3.076, 18.799], [3.077, -0.006, 18.797], [3.075, 3.074, 18.835]]}, "structure_relaxed_in_r2scan": {"lattice_angstrom": [[6.157, 0.0, 0.0], [0.0, 6.157, 0.0], [-0.0, 3.072, 33.465]], "species": ["Ni", "Ni", "Ni", "Ni", "Sc", "Sc", "Sc", "Sc", "Ni", "Ni", "Ni", "Ni", "C", "C", "Si", "Si", "Si", "Si", "C", "C", "C", "C", "Si", "Si", "Si", "Si", "C", "C", "C", "C", "Si", "Si", "Si", "Si", "C", "C", "C", "C", "Si", "Si", "Si", "Si", "C", "C", "C", "C", "Si", "Si", "Si", "Si", "C", "C", "C", "C", "Si", "Si", "Si", "Si", "C", "C", "C", "C", "Si", "Si", "Si", "Si", "C", "C", "C", "C", "Si", "Si", "Si", "Si", "C", "C", "C", "C", "Si", "Si", "Si", "Si", "C", "C", "Ni", "Ni", "Ni", "Ni", "Sc", "Sc", "Sc", "Sc", "Ni", "Ni", "Ni", "Ni", "Sc", "Sc", "Sc", "Sc", "Ni", "Ni", "Ni", "Ni", "Sc", "Sc", "Sc", "Sc"], "cartesian_positions_angstrom": [[4.638, 4.723, -12.921], [1.516, 4.723, -12.921], [1.516, 1.442, -12.92], [4.638, 1.442, -12.92], [3.077, 3.082, -11.414], [-0.002, 3.082, -11.377], [3.078, 0.003, -10.973], [-0.001, 0.003, -10.973], [1.559, 1.927, -9.76], [4.595, 1.927, -9.76], [1.56, 4.235, -9.76], [4.595, 4.235, -9.759], [1.538, 0.002, -9.256], [4.618, 0.002, -9.256], [-0.001, 3.079, -8.272], [3.078, 3.079, -8.261], [-0.0, 0.001, -8.15], [3.078, 0.001, -8.152], [-0.0, 4.604, -7.085], [3.078, 4.605, -7.082], [-0.0, 1.554, -7.084], [3.078, 1.554, -7.081], [1.538, 4.606, -5.991], [4.618, 4.606, -5.991], [1.538, 1.552, -5.99], [4.618, 1.552, -5.99], [1.539, -0.0, -4.907], [1.539, 3.079, -4.895], [4.618, 0.0, -4.907], [4.618, 3.079, -4.895], [3.079, 3.079, -3.81], [3.079, 0.0, -3.81], [6.157, 3.079, -3.81], [6.157, 0.0, -3.81], [3.079, 4.618, -2.721], [3.079, 1.539, -2.721], [6.157, 4.618, -2.721], [6.157, 1.539, -2.721], [4.618, 1.539, -1.633], [4.618, 4.618, -1.633], [1.539, 1.539, -1.633], [1.539, 4.618, -1.633], [4.618, 3.079, -0.544], [4.618, 0.0, -0.544], [1.539, 3.079, -0.544], [1.539, 0.0, -0.544], [0.0, 0.0, 0.544], [0.0, 3.079, 0.544], [3.079, 0.0, 0.544], [3.079, 3.079, 0.544], [0.0, 1.539, 1.633], [0.0, 4.618, 1.633], [3.079, 1.539, 1.633], [3.079, 4.618, 1.633], [1.539, 4.618, 2.721], [1.539, 1.539, 2.721], [4.618, 4.618, 2.721], [4.618, 1.539, 2.721], [1.539, 0.0, 3.81], [1.539, 3.079, 3.81], [4.618, 0.0, 3.81], [4.618, 3.079, 3.81], [3.078, 3.078, 4.896], [3.078, -0.0, 4.897], [6.157, 3.078, 4.904], [6.157, -0.0, 4.905], [3.078, 1.54, 5.983], [3.078, 4.617, 5.983], [6.157, 1.539, 5.999], [6.157, 4.617, 5.999], [1.553, 4.616, 7.079], [1.553, 1.54, 7.08], [4.604, 4.617, 7.079], [4.604, 1.54, 7.08], [1.554, -0.0, 8.169], [1.555, 3.078, 8.172], [4.603, -0.0, 8.17], [4.602, 3.078, 8.171], [-0.0, 3.078, 9.236], [-0.0, 6.156, 9.237], [3.078, -0.002, 9.349], [3.079, 3.078, 9.359], [-0.001, 1.539, 10.341], [-0.0, 4.616, 10.34], [4.232, 4.638, 10.843], [4.232, 1.517, 10.842], [1.924, 4.638, 10.843], [1.924, 1.517, 10.842], [-0.001, 3.077, 12.056], [-0.001, -0.001, 12.056], [3.077, 3.077, 12.456], [3.077, -0.001, 12.492], [1.437, 1.559, 13.997], [1.438, 4.594, 13.996], [4.717, 4.594, 13.996], [4.717, 1.559, 13.997], [-0.002, -0.002, 15.607], [-0.002, 3.076, 15.612], [3.077, -0.002, 15.642], [3.077, 3.076, 15.638], [1.557, 1.517, 17.265], [1.557, 4.635, 17.265], [4.596, 1.517, 17.265], [4.596, 4.635, 17.265], [-0.002, -0.003, 18.898], [-0.002, 3.076, 18.923], [3.076, -0.003, 18.892], [3.077, 3.076, 18.926]]}}, {"contact_face": "(110)", "contact_strains_percent": [3.8, -2.2], "area_angstrom2": 56.9, "formula": "C59Ni24Sc24Si60", "electron_barrier_eV": 0.46, "hole_barrier_eV": 1.76, "interface_energy_J_per_m2": 1.04, "rough_electron_barriers_at_the_semiconductors_upper_and_lower_faces_from_the_field_in_its_middle_eV": [0.27, 0.66], "k_mesh": [4, 4, 1], "largest_force_eV_per_angstrom": 0.044, "relaxation_settled": true, "thickest_mixed_layer_angstrom": 0.2, "contact_atoms": 48, "contact_atoms_over_3.6_angstrom_from_the_semiconductors": 31, "structure_from_the_learned_potential": {"lattice_angstrom": [[6.157, 0.0, 0.0], [0.0, 9.236, 0.0], [3.084, -3.823, 35.135]], "species": ["Ni", "Ni", "Ni", "Ni", "Sc", "Sc", "Sc", "Sc", "Sc", "Sc", "Sc", "Sc", "Ni", "Ni", "C", "Ni", "Ni", "C", "C", "C", "C", "Si", "Si", "Si", "Si", "Si", "Si", "C", "C", "C", "C", "C", "C", "Si", "Si", "Si", "Si", "Si", "Si", "C", "C", "C", "C", "C", "C", "Si", "Si", "Si", "Si", "Si", "Si", "C", "C", "C", "C", "C", "C", "Si", "Si", "Si", "Si", "Si", "Si", "C", "C", "C", "C", "C", "C", "Si", "Si", "Si", "Si", "Si", "Si", "C", "C", "C", "C", "C", "C", "Si", "Si", "Si", "Si", "Si", "Si", "C", "C", "C", "C", "C", "C", "Si", "Si", "Si", "Si", "Si", "Si", "C", "C", "C", "C", "C", "C", "Si", "Si", "Si", "Si", "Si", "Si", "C", "C", "C", "C", "C", "C", "Si", "Si", "Si", "Si", "Si", "Si", "C", "C", "C", "C", "C", "C", "Si", "Si", "Si", "Si", "Si", "Si", "Ni", "Ni", "Sc", "Sc", "Sc", "Sc", "Ni", "Ni", "Ni", "Ni", "Ni", "Ni", "Sc", "Sc", "Sc", "Sc", "Ni", "Ni", "Ni", "Ni", "Sc", "Sc", "Sc", "Sc", "Ni", "Ni", "Ni", "Ni", "Sc", "Sc", "Sc", "Sc"], "cartesian_positions_angstrom": [[3.076, 6.976, -15.093], [6.153, 6.977, -15.094], [6.147, 2.29, -15.176], [3.085, 2.292, -15.176], [1.538, 4.609, -14.964], [1.538, 9.256, -15.026], [4.616, 9.254, -15.032], [4.617, 4.615, -14.824], [1.538, 2.35, -12.891], [1.538, 6.886, -12.876], [4.616, 2.328, -12.882], [4.617, 6.911, -12.87], [0.018, 9.235, -12.741], [3.058, 9.234, -12.741], [4.612, 4.616, -12.391], [0.286, 4.616, -12.208], [2.782, 4.616, -12.213], [0.001, 7.698, -11.441], [3.076, 7.698, -11.442], [3.074, 1.545, -11.45], [0.0, 1.547, -11.45], [4.625, 4.623, -10.463], [1.535, 4.623, -10.352], [4.617, 7.738, -10.336], [4.616, 1.509, -10.342], [1.538, 7.731, -10.329], [1.538, 1.516, -10.335], [4.617, 3.102, -9.309], [4.618, 6.144, -9.306], [1.538, 3.081, -9.252], [1.539, 6.164, -9.25], [1.538, 9.243, -9.225], [4.617, 9.243, -9.226], [6.149, 3.096, -8.181], [6.151, 6.148, -8.18], [3.085, 3.095, -8.181], [3.086, 6.149, -8.18], [3.078, 9.241, -8.148], [-0.001, 9.241, -8.147], [6.152, 1.556, -7.082], [6.151, 7.689, -7.083], [3.084, 1.555, -7.082], [3.083, 7.689, -7.082], [3.083, 4.622, -7.083], [6.152, 4.622, -7.082], [1.54, 1.55, -5.992], [1.539, 7.692, -5.993], [1.54, 4.62, -5.993], [4.618, 1.547, -5.986], [4.618, 7.694, -5.986], [4.618, 4.62, -5.986], [1.539, 3.084, -4.9], [1.539, 6.157, -4.9], [1.539, 0.002, -4.907], [4.618, 3.083, -4.896], [4.618, 6.158, -4.897], [4.617, 0.002, -4.901], [3.079, 0.0, -3.81], [3.079, 3.079, -3.81], [3.079, 6.157, -3.81], [6.157, 0.0, -3.81], [6.157, 3.079, -3.81], [6.157, 6.157, -3.81], [3.079, 1.539, -2.721], [3.079, 4.618, -2.721], [3.079, 7.696, -2.721], [6.157, 1.539, -2.721], [6.157, 4.618, -2.721], [6.157, 7.696, -2.721], [4.618, 7.696, -1.633], [4.618, 1.539, -1.633], [4.618, 4.618, -1.633], [1.539, 7.696, -1.633], [1.539, 1.539, -1.633], [1.539, 4.618, -1.633], [4.618, 0.0, -0.544], [4.618, 3.079, -0.544], [4.618, 6.157, -0.544], [1.539, 0.0, -0.544], [1.539, 3.079, -0.544], [1.539, 6.157, -0.544], [0.0, 6.157, 0.544], [0.0, 0.0, 0.544], [0.0, 3.079, 0.544], [3.079, 6.157, 0.544], [3.079, 0.0, 0.544], [3.079, 3.079, 0.544], [0.0, 7.696, 1.633], [0.0, 1.539, 1.633], [0.0, 4.618, 1.633], [3.079, 7.696, 1.633], [3.079, 1.539, 1.633], [3.079, 4.618, 1.633], [1.539, 4.618, 2.721], [1.539, 7.696, 2.721], [1.539, 1.539, 2.721], [4.618, 4.618, 2.721], [4.618, 7.696, 2.721], [4.618, 1.539, 2.721], [1.539, 6.157, 3.81], [1.539, 0.0, 3.81], [1.539, 3.079, 3.81], [4.618, 6.157, 3.81], [4.618, 0.0, 3.81], [4.618, 3.079, 3.81], [3.079, 3.077, 4.901], [3.079, 6.144, 4.894], [3.079, 0.01, 4.894], [6.158, 3.077, 4.901], [6.158, 6.143, 4.894], [6.157, 0.01, 4.894], [3.079, 7.694, 5.961], [6.157, 7.693, 5.961], [3.079, 1.549, 6.009], [6.158, 1.549, 6.009], [6.158, 4.604, 6.013], [3.08, 4.604, 6.013], [1.54, 7.693, 7.026], [4.618, 7.693, 7.027], [4.619, 1.548, 7.104], [4.619, 4.601, 7.11], [1.54, 1.548, 7.104], [1.541, 4.601, 7.11], [4.618, 9.222, 8.133], [1.539, 9.222, 8.133], [1.539, 6.164, 8.14], [4.617, 6.164, 8.14], [1.54, 3.072, 8.248], [4.619, 3.071, 8.247], [3.079, 8.961, 9.182], [3.079, 6.451, 9.181], [6.158, 6.451, 9.181], [6.158, 8.961, 9.182], [3.08, 3.054, 9.382], [6.158, 3.054, 9.382], [3.079, 7.7, 11.085], [0.002, 7.7, 11.085], [1.542, 5.179, 11.105], [4.621, 5.181, 11.106], [1.541, 0.986, 11.138], [4.62, 0.985, 11.136], [6.156, 3.087, 11.632], [3.082, 3.087, 11.632], [6.157, 5.385, 13.324], [3.079, 5.385, 13.324], [3.081, 0.786, 13.364], [6.157, 0.786, 13.364], [1.541, 7.704, 13.317], [4.619, 7.708, 13.316], [1.541, 3.094, 13.698], [4.619, 3.088, 13.702], [6.168, 3.127, 15.865], [6.159, 7.724, 15.559], [3.071, 3.127, 15.865], [3.082, 7.724, 15.559], [4.622, 0.749, 15.688], [4.619, 5.46, 15.645], [1.544, 0.748, 15.68], [1.541, 5.463, 15.661], [6.177, 0.781, 18.016], [6.156, 5.419, 17.882], [3.064, 0.781, 18.015], [3.082, 5.419, 17.883], [4.622, 7.73, 17.824], [4.62, 3.093, 17.92], [1.543, 7.751, 17.843], [1.541, 3.073, 17.944]]}, "structure_relaxed_in_r2scan": {"lattice_angstrom": [[6.157, 0.0, 0.0], [0.0, 9.236, 0.0], [3.081, -3.833, 35.273]], "species": ["Ni", "Ni", "Ni", "Ni", "Sc", "Sc", "Sc", "Sc", "Sc", "Sc", "Sc", "Sc", "Ni", "Ni", "C", "Ni", "Ni", "C", "C", "C", "C", "Si", "Si", "Si", "Si", "Si", "Si", "C", "C", "C", "C", "C", "C", "Si", "Si", "Si", "Si", "Si", "Si", "C", "C", "C", "C", "C", "C", "Si", "Si", "Si", "Si", "Si", "Si", "C", "C", "C", "C", "C", "C", "Si", "Si", "Si", "Si", "Si", "Si", "C", "C", "C", "C", "C", "C", "Si", "Si", "Si", "Si", "Si", "Si", "C", "C", "C", "C", "C", "C", "Si", "Si", "Si", "Si", "Si", "Si", "C", "C", "C", "C", "C", "C", "Si", "Si", "Si", "Si", "Si", "Si", "C", "C", "C", "C", "C", "C", "Si", "Si", "Si", "Si", "Si", "Si", "C", "C", "C", "C", "C", "C", "Si", "Si", "Si", "Si", "Si", "Si", "C", "C", "C", "C", "C", "C", "Si", "Si", "Si", "Si", "Si", "Si", "Ni", "Ni", "Sc", "Sc", "Sc", "Sc", "Ni", "Ni", "Ni", "Ni", "Ni", "Ni", "Sc", "Sc", "Sc", "Sc", "Ni", "Ni", "Ni", "Ni", "Sc", "Sc", "Sc", "Sc", "Ni", "Ni", "Ni", "Ni", "Sc", "Sc", "Sc", "Sc"], "cartesian_positions_angstrom": [[3.069, 7.031, -15.102], [6.164, 7.031, -15.101], [6.16, 2.281, -15.216], [3.074, 2.281, -15.216], [1.538, 4.619, -14.948], [1.538, 9.284, -15.0], [4.617, 9.277, -14.985], [4.617, 4.611, -14.786], [1.538, 2.373, -12.855], [1.538, 6.896, -12.859], [4.617, 2.341, -12.847], [4.617, 6.911, -12.846], [0.006, 9.235, -12.75], [3.07, 9.235, -12.751], [4.616, 4.622, -12.396], [0.274, 4.634, -12.208], [2.802, 4.634, -12.207], [0.002, 7.691, -11.439], [3.075, 7.691, -11.439], [3.075, 1.54, -11.449], [0.002, 1.54, -11.449], [4.62, 4.618, -10.45], [1.537, 4.617, -10.361], [4.617, 7.733, -10.329], [4.617, 1.499, -10.336], [1.538, 7.723, -10.325], [1.538, 1.507, -10.331], [4.618, 3.088, -9.303], [4.617, 6.145, -9.298], [1.539, 3.076, -9.259], [1.539, 6.155, -9.254], [1.539, 9.235, -9.223], [4.617, 9.236, -9.222], [6.152, 3.087, -8.185], [6.152, 6.146, -8.183], [3.083, 3.087, -8.186], [3.083, 6.146, -8.182], [3.078, 9.235, -8.149], [-0.0, 9.235, -8.149], [6.152, 1.548, -7.08], [6.152, 7.686, -7.078], [3.083, 1.549, -7.079], [3.083, 7.686, -7.079], [3.082, 4.616, -7.084], [6.154, 4.616, -7.084], [1.539, 1.546, -5.993], [1.539, 7.688, -5.992], [1.539, 4.616, -5.996], [4.618, 1.544, -5.988], [4.618, 7.691, -5.987], [4.618, 4.616, -5.992], [1.539, 3.08, -4.898], [1.539, 6.153, -4.899], [1.539, -0.0, -4.904], [4.618, 3.08, -4.896], [4.618, 6.153, -4.896], [4.618, -0.0, -4.899], [3.079, 0.0, -3.81], [3.079, 3.079, -3.81], [3.079, 6.157, -3.81], [6.157, 0.0, -3.81], [6.157, 3.079, -3.81], [6.157, 6.157, -3.81], [3.079, 1.539, -2.721], [3.079, 4.618, -2.721], [3.079, 7.696, -2.721], [6.157, 1.539, -2.721], [6.157, 4.618, -2.721], [6.157, 7.696, -2.721], [4.618, 7.696, -1.633], [4.618, 1.539, -1.633], [4.618, 4.618, -1.633], [1.539, 7.696, -1.633], [1.539, 1.539, -1.633], [1.539, 4.618, -1.633], [4.618, 0.0, -0.544], [4.618, 3.079, -0.544], [4.618, 6.157, -0.544], [1.539, 0.0, -0.544], [1.539, 3.079, -0.544], [1.539, 6.157, -0.544], [0.0, 6.157, 0.544], [0.0, 0.0, 0.544], [0.0, 3.079, 0.544], [3.079, 6.157, 0.544], [3.079, 0.0, 0.544], [3.079, 3.079, 0.544], [0.0, 7.696, 1.633], [0.0, 1.539, 1.633], [0.0, 4.618, 1.633], [3.079, 7.696, 1.633], [3.079, 1.539, 1.633], [3.079, 4.618, 1.633], [1.539, 4.618, 2.721], [1.539, 7.696, 2.721], [1.539, 1.539, 2.721], [4.618, 4.618, 2.721], [4.618, 7.696, 2.721], [4.618, 1.539, 2.721], [1.539, 6.157, 3.81], [1.539, 0.0, 3.81], [1.539, 3.079, 3.81], [4.618, 6.157, 3.81], [4.618, 0.0, 3.81], [4.618, 3.079, 3.81], [3.079, 3.076, 4.902], [3.078, 6.145, 4.894], [3.078, 0.014, 4.895], [6.157, 3.076, 4.902], [6.157, 6.145, 4.894], [6.157, 0.014, 4.895], [3.078, 7.7, 5.949], [6.157, 7.699, 5.949], [3.079, 1.552, 6.016], [6.157, 1.552, 6.016], [6.158, 4.602, 6.002], [3.078, 4.602, 6.002], [1.539, 7.697, 7.014], [4.618, 7.696, 7.013], [4.618, 1.551, 7.118], [4.618, 4.604, 7.096], [1.539, 1.551, 7.117], [1.539, 4.604, 7.096], [4.618, 9.213, 8.133], [1.539, 9.214, 8.134], [1.54, 6.173, 8.103], [4.618, 6.174, 8.1], [1.539, 3.086, 8.264], [4.618, 3.086, 8.264], [3.079, 8.952, 9.196], [3.08, 6.369, 9.174], [6.156, 6.369, 9.174], [6.157, 8.952, 9.196], [3.079, 3.122, 9.399], [6.157, 3.122, 9.399], [3.077, 7.652, 11.076], [0.002, 7.652, 11.076], [1.54, 5.203, 11.188], [4.618, 5.206, 11.198], [1.54, 0.95, 11.16], [4.618, 0.952, 11.163], [6.158, 3.054, 11.638], [3.078, 3.054, 11.638], [6.156, 5.396, 13.398], [3.081, 5.396, 13.398], [3.082, 0.831, 13.429], [6.155, 0.831, 13.429], [1.54, 7.717, 13.352], [4.619, 7.721, 13.358], [1.54, 3.113, 13.734], [4.619, 3.116, 13.738], [6.168, 3.14, 15.968], [6.159, 7.724, 15.566], [3.07, 3.14, 15.968], [3.079, 7.724, 15.566], [4.619, 0.759, 15.765], [4.619, 5.465, 15.773], [1.54, 0.755, 15.76], [1.54, 5.464, 15.778], [6.168, 0.804, 18.125], [6.163, 5.403, 18.009], [3.07, 0.804, 18.125], [3.075, 5.403, 18.009], [4.619, 7.754, 17.928], [4.619, 3.088, 18.046], [1.541, 7.762, 17.949], [1.54, 3.069, 18.074]]}}], "notes_on_the_results": {"notes": ["the search could add or remove atoms at the chemical potentials given, as if from a reservoir, and the interface energy includes what that gained; had the two crystals been their only source, with pure elements left over, the same cells would give 1.31 J/m², or less if those elements reacted in turn"]}, "run_times": ["structure search with the learned potential PET-MAD, 3 runs (108 to 167 atoms): 427 to 814 s each on 16 vCPUs (AMD EPYC, Intel Xeon).", "r²SCAN relaxation in our DFT code, 2 runs (108 to 167 atoms): 82 to 175 s each on 16 vCPUs (AMD EPYC, Intel Xeon).", "r²SCAN single point in our DFT code (108 atoms): 553 s on 16 vCPUs (Intel Xeon).", "r²SCAN single point in our DFT code (167 atoms): 145 s on 16 vCPUs (AMD EPYC)."]}